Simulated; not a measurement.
{"formula": "YCuSe2", "space_group": "C2/m", "property": "refractive index and optical absorption", "method": {"name": "r²SCAN by independent particles, moved to HSE06's gap, without excitons, local fields, phonons or spin–orbit coupling", "program": "dft", "known_error": "In our tests on 54 crystals with direct gaps over 1.2 eV, it missed the refractive index measured below the gap by 3% on average, while Abbe numbers were about a quarter too high, and absorption near the edge was often only half the measured."}, "notes": ["The onsets share the error of HSE06's gap. In our tests on 80 compounds of Cu or Ag, HSE06 missed the measured gap by 0.35 eV on average, and was usually too narrow.", "The remaining notes are on the crystal's structure and ground state.", "r²SCAN puts Cu's and Ag's filled d levels too high, so such a compound's gap is typically 0.6 to 1.1 eV too narrow, and can close."], "caution": "Some of these results are doubtful; see the notes after them.", "values": {"refractive_index_at_long_wavelengths": 2.79, "electronic_permittivity": 7.78, "refractive_index_at_589_nm": 3.19, "refractive_index_at_589_nm_by_polarisation": {"at 9° from c": 3.1, "along b": 3.17, "nearly perpendicular to the bc plane": 3.29}, "birefringence_at_long_wavelengths": 0.07, "birefringence_at_589_nm": 0.199, "abbe_number": null, "onset_of_direct_absorption_at_1_per_μm_eV": 2.52, "onset_above_band_gap_eV": 0.55, "onset_of_direct_absorption_at_10_per_μm_eV": 2.63, "direct_absorption_at_589_nm_per_μm": 0.059, "efficiency_of_an_ideal_solar_cell_0.5_μm_thick_by_direct_absorption_percent": 12.7}, "structure": {"cell": {"a": 14.556, "b": 4.07, "c": 7.088, "beta": 117.98}, "sites": [["Y", "4i", 0.2496, 0, 0.255], ["Cu", "4i", 0.0642, 0, 0.4056], ["Se", "4i", 0.1267, 0, 0.7954], ["Se", "4i", 0.3805, 0, 0.7058]], "relaxed_in": "r²SCAN", "starting_structure": "a guess, made by putting other elements into another crystal's structure, and relaxing or resizing it with learned potentials"}, "ground_state": {"method": "r²SCAN", "program": "dft", "energy_above_hull_meV_per_atom": 3, "magnetic_order": "none"}, "notes_on_the_results": {"notes": ["Every transition is moved up by 0.56 eV, which makes the least direct gap 2.04 eV, as in HSE06. The band gap in HSE06 is 1.97 eV, and without phonons nothing is absorbed between the two.", "The transition across r²SCAN's least direct gap, at Γ, is forbidden or nearly so: its Kane energy 2|p|²/m is under 0.01 eV. The first transition at that point whose mean Kane energy is 1 eV or more lies 0.58 eV higher.", "Direct absorption that is under 1 per μm, but can still matter in a thick piece, begins at the least direct gap of 2.04 eV.", "Some polarisation reaches 1 per μm at 2.32 eV, and at 2.55 eV all of them do, a spread of 0.23 eV. The first polarisation lies nearly perpendicular to the bc plane and the last along b, 90° apart.", "Up to 9 eV, the mean ε₂, smoothed, has peaks of 11 at 3.2 eV, 8.3 at 5.0 eV and 7.4 at 7.7 eV.", "Light of 589 nm lies above the direct gap, so the index there is the real part of a complex one, which we haven't tested and which can change fast with the wavelength. The mean index rises by 0.6991 from 656 to 486 nm, for an Abbe number of 3.1, which doesn't count, since the crystal absorbs at or near those wavelengths.", "Sunlight (AM1.5G) offers 15.3 mA/cm² above the band gap of 1.97 eV, of which a film 500 nm thick on a mirror, with no reflection at its front, absorbs 8.3 by direct transitions. With only the radiative loss of a perfect absorber with that gap, a film's efficiency would be 12.7%.", "Spin–orbit coupling, which is left out, narrows the band gap by 0.06 eV, and may move the onsets by as much."]}, "run_times": {"this_property": ["HSE06 single point with band energies (8 atoms, 108 k-points, bands at 4 k-points): 35 s on 16 vCPUs (AMD EPYC).", "r²SCAN single point with independent-particle optics, 2 runs (8 atoms, 96 k-points): 23 s (1 k-point for the optics, 23 empty bands) and 10 min (45 empty bands) on 4 vCPUs (AMD EPYC).", "Together these used 51 vCPU-minutes."]}}